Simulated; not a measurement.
{"formula": "Dy", "space_group": "R-3m", "property": "plasma frequency and Fermi velocity", "method": {"name": "r²SCAN", "program": "Our DFT code and BoltzTraP2 26.3.1", "known_error": "In our tests on 28 metals, its plasma frequencies missed the measured ones by 13% in the median and were mostly too high, most of all in the magnets Fe and FeSn, at 1.7 and 2.6 times the measured."}, "notes": ["BoltzTraP2 interpolated the bands from 256 irreducible k-points. The sums over the Fermi surface are at 300 K, without spin–orbit coupling. The plasma frequency is Drude's, unscreened. All electrons are taken to have one mean free path λ, which isn't calculated. Correlations that make electrons heavier are left out.", "These are the figures of the magnetic order that is given, and can change much with that order.", "The remaining notes are on the crystal's structure and ground state.", "Dy is calculated as trivalent, with its 4f electrons held in the core, so their moment and levels are left out. Its PAW file is pslibrary's, regenerated with an added f projector that was set by agreement with VASP.", "r²SCAN can give a metal moments that are too large, or that the real one lacks, and can choose the wrong order."], "values": {"plasma_frequency_eV": 3.02, "rms_fermi_velocity_1e5_m_per_s": 3.83, "resistivity_times_mean_free_path_1e-16_ohm_m2": 21.4, "lowest_plasma_frequency_eV": 1.86, "highest_plasma_frequency_eV": 3.46, "resistivity_times_mean_free_path_along_best_axis_1e-16_ohm_m2": 16.7, "resistivity_times_mean_free_path_along_worst_axis_1e-16_ohm_m2": 48.8}, "structure": {"cell": {"a": 3.588, "c": 25.791}, "sites": [["Dy", "3a", 0, 0, 0], ["Dy", "6c", 0, 0, 0.2224]], "relaxed_in": "r²SCAN", "starting_structure": "a calculated one from the Materials Project"}, "ground_state": {"method": "r²SCAN", "program": "our DFT code", "energy_above_hull_meV_per_atom": 0, "magnetic_order_without_4f_moments": "antiferromagnetic"}, "notes_on_the_results": {"notes": ["The plasma frequency is 3.46 eV in the ab plane and 1.86 along c, with a root mean square of 3.02. On their own k-mesh, these sums have 0.76 states per eV and atom at the Fermi level.", "The resistivity times λ is 16.7 × 10⁻¹⁶ Ω m² in the ab plane and 48.8 along c, with a harmonic mean of 21.4."]}, "run_times": {"this_property": ["Our DFT code, r²SCAN single point with band energies, 3 runs (3 atoms, 2,700 k-points, spin-polarised): from 31 s (bands at 111 k-points) to 38 s (bands at 320 k-points) on 16 vCPUs (AMD EPYC), summing to 1.8 min.", "BoltzTraP2, band interpolation and Boltzmann transport, 2 runs (3 atoms, 6 bands): 8 s (111 irreducible k-points) and 8 s (256 irreducible k-points) on 4 vCPUs (AMD EPYC).", "Together these used 29 vCPU-minutes."]}}